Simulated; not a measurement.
{"formula": "Rb4VF6", "space_group": "R-3c", "property": "magnetic ground state among collinear orders", "method": {"name": "r²SCAN+U (U = 1 eV on V)", "program": "dft", "known_error": "On oxides and halides with a U in our tests, it told rightly whether a magnet has a net moment or is an antiferromagnet in 158 of 184, missed measured ordered moments by 0.3 μB on average, and gave an order to 10 of 11 that really have none. Its competing phases and elements may have used any of our builds. Put on one zero, their energies agreed within 0.13 meV per atom in nine of ten, but about one magnetic run in fifty ended in another state."}, "notes": ["The moments are spins alone, and a site's is that within a sphere whose radius is about 0.4 of its atom's shortest bond.", "In our tests on five chlorides and bromides, the gap in r²SCAN with a U was up to 1.5 eV too narrow. We have tested no fluoride, whose gap may be several eV too narrow."], "caution": "Some of these results are doubtful; see the notes after them.", "values": {"magnetic_order": "antiferromagnetic", "kind_of_order_is_decided_in_this_method": false, "net_moment_μB_per_formula_unit": 0.0, "site_moments_μB": {"V": [2.28, -2.28]}, "list_of_orders": [{"order": "spins opposed in 1/3 of the V–V pairs at 6.45 Å", "energy_meV_per_magnetic_atom": -0.2}, {"order": "the ground state's order (spins opposed in all of the V–V pairs at 6.45 Å)", "energy_meV_per_magnetic_atom": -0.2}, {"order": "spins opposed in half of the V–V pairs at 6.45 Å", "energy_meV_per_magnetic_atom": -0.1}, {"order": "spins opposed in 2/3 of the V–V pairs at 6.45 Å", "energy_meV_per_magnetic_atom": 0.0}, {"order": "parallel spins", "energy_meV_per_magnetic_atom": 0}]}, "structure": {"cell": {"a": 10.486, "c": 13.283}, "sites": [["Rb", "6a", 0, 0, 0.25], ["Rb", "18e", 0.3646, 0, 0.25], ["V", "6b", 0, 0, 0], ["F", "36f", 0.0207, 0.1734, 0.408]], "relaxed_in": "r²SCAN+U (U = 1 eV on V)", "starting_structure": "a calculated one from the Alexandria database"}, "ground_state": {"method": "r²SCAN+U", "program": "dft", "energy_above_hull_meV_per_atom": 14}, "notes_on_the_results": {"notes": ["By their coarse meshes of k-points, the list's energies can be several meV off.", "The lowest orders that were compared lie within 1 meV per magnetic atom of each other, so in this method the crystal would order only below about 10 K, if at all, unless other pairs of spins couple more strongly.", "The magnetic order is undecided, since the lowest states are too close to rank with confidence. One of them has a net moment of 3.0 μB per formula unit, and the values are for another. Spins are opposed in all of the V–V pairs at 6.45 Å and in all at 6.64 Å. The spins form alternating (101) layers, 3.7 Å apart. With its spins parallel, the net moment is 3.00 μB per formula unit, which counts the spin outside the spheres too.", "This is the lowest state found from six collinear starts. The list's distances and energies, per V, are from rougher runs with fewer k-points, on the structure relaxed from parallel spins. With the full k-points, and relaxed only where that promised a gain, this state lies 0.2 meV per V below parallel spins. Relaxing this order promised next to no gain, so its structure is the one to which the parallel start relaxed. The gap depends on the order: in r²SCAN+U and on the same k-points, another state, with a net moment of 3.0 μB per formula unit, has a gap that is 0.05 eV narrower. The list leaves out the state without moments, which lies at +3442."]}}